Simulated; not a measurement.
{"material": "amorphous Si₅₈Al₃₃Sr₉ oxide", "nominal_atomic_percent": {"Al": 12.02, "O": 63.57, "Si": 21.13, "Sr": 3.28}, "how_its_cells_were_made": "The learned potential PET-MAD-S 1.6 cooled 6 melts of about 99 atoms (starting temperature 3900 to 4400 K) at 86 to 97 K/ps, with its pressure corrected to DFT's, to 45% of their starting temperature, and then to 300 K in a few ps. VASP, in r²SCAN+rVV10 without spin, then relaxed each glass's atoms and volume at 0 K. Springs kept the hot anions from pairing. So fast a quench leaves more disorder than a real glass has, and the composition may really crystallise or unmix.", "cell": "Number 4 of 6. One cell's values scatter about the glass's.", "atoms_in_the_cell": {"Al": 12, "O": 63, "Si": 21, "Sr": 3}, "structure": {"method": "A learned potential's quench, last relaxed in r²SCAN+rVV10 by our DFT code.", "cubic_cell_side_angstrom": 11.063, "positions_angstrom": {"Al": [[2.43, 9.14, 3.28], [0.92, 4.8, 0.83], [9.53, 9.94, 1.19], [7.92, 10.73, 3.96], [9.62, 7.18, 7.58], [0.78, 0.78, 3.22], [7.62, 3.05, 5.17], [0.51, 6.22, 9.45], [8.21, 4.82, 2.62], [7.87, 8.16, 10.14], [3.37, 11.01, 4.88], [10.15, 7.45, 0.97]], "O": [[0.01, 10.91, 1.84], [5.29, 7.55, 3.06], [2.12, 7.54, 3.78], [3.83, 6.48, 9.58], [4.27, 2.94, 2.42], [5.69, 9.8, 1.7], [3.75, 8.75, 8.18], [1.49, 7.64, 9.03], [9.34, 6.17, 2.26], [8.61, 3.27, 1.95], [10.53, 5.81, 8.15], [5.56, 10.62, 7.5], [6.15, 5.96, 5.48], [8.4, 6.24, 6.73], [6.77, 3.65, 6.63], [9.27, 7.94, 9.1], [9.25, 2.88, 6.14], [0.01, 9.01, 0.27], [3.4, 1.59, 0.3], [6.86, 6.82, 10.48], [1.42, 4.74, 9.74], [1.85, 1.85, 2.41], [2.31, 9.47, 1.59], [3.12, 10.71, 6.56], [6.84, 0.65, 0.1], [9.3, 9.9, 4.61], [0.06, 6.3, 0.1], [6.53, 9.77, 4.19], [3.79, 3.86, 9.01], [6.16, 1.11, 2.63], [10.3, 8.63, 6.77], [10.03, 0.27, 6.61], [3.6, 0.14, 9.13], [5.59, 4.64, 10.63], [1.87, 3.95, 7.27], [6.75, 5.32, 1.8], [10.74, 3.63, 0.45], [4.27, 1.34, 4.52], [1.96, 5.22, 4.92], [4.02, 9.67, 3.86], [1.84, 2.12, 9.24], [1.02, 5.53, 2.46], [7.73, 0.67, 8.67], [9.31, 10.85, 10.68], [8.67, 8.42, 0.62], [6.9, 9.38, 9.38], [8.33, 4.71, 10.83], [5.65, 5.42, 8.07], [2.49, 4.02, 0.94], [8.26, 7.35, 4.33], [7.96, 9.77, 6.93], [10.24, 8.43, 2.56], [1.47, 10.99, 10.6], [1.78, 10.64, 4.08], [10.79, 6.64, 4.49], [8.18, 10.73, 2.16], [10.78, 1.52, 4.35], [8.15, 1.25, 4.78], [8.19, 4.75, 4.42], [4.17, 4.46, 6.01], [6.19, 3.19, 4.11], [8.75, 2.33, 10.36], [2.86, 6.44, 7.13]], "Si": [[6.88, 5.44, 0.18], [2.2, 3.66, 8.85], [2.64, 0.98, 10.09], [5.65, 4.81, 6.57], [2.99, 7.37, 8.48], [2.93, 2.6, 1.52], [9.17, 3.43, 0.45], [8.16, 0.82, 10.23], [1.2, 6.23, 3.87], [7.76, 6.13, 5.27], [5.45, 9.09, 3.21], [4.01, 10.32, 7.83], [1.08, 10.09, 0.85], [9.65, 7.25, 3.5], [5.2, 2.1, 3.47], [2.66, 5.03, 6.35], [9.7, 1.47, 5.5], [9.41, 9.84, 6.19], [7.02, 10.34, 8.13], [6.64, 0.02, 1.56], [4.71, 5.14, 9.38]], "Sr": [[10.96, 9.78, 8.96], [8.75, 4.07, 8.21], [4.59, 5.41, 3.2]]}}, "density": {"method": "The volume that VASP's r²SCAN+rVV10 gave after the learned potential's quench.", "known_error": "It was 4% from the measured density (root mean square) in 45 oxide glasses and dense films.", "g_per_cm3": 2.68}, "thermal_conductivity": {"method": "Calculated by the harmonic theory of Allen and Feldman, in r²SCAN+rVV10 without spin, by our plane-wave PAW DFT code. That relaxed the cell's atoms again at its volume, to 0.003 eV/Å, and found its force constants by perturbation theory, at 500 eV and Γ. They were interpolated to 4×4×4 wavevectors, with the long-ranged forces of the Born charges. A mode's diffusivity sums its couplings to the others by the heat flux, and we gave that sum's delta function a Gaussian's standard deviation of 1.5 meV, which is four spacings of the lower half of the modes. The modes have Bose–Einstein statistics, and the structure is frozen at every temperature. Anharmonicity, the long free paths of sound waves, any electrons' heat and a film's interfaces are left out.", "known_error": "It usually reads low, and it failed its check on films. For about 55 bulk oxide glasses at room temperature, it gave a median 0.8 of the measured value, and 0.65 to 1.1 for eight in ten. About a quarter of those were measured as diffusivities, which we multiplied by our own heat capacities. For 19 oxide and nitride films the median was 0.8 too, but that range was 0.5 to 1.6, and it predicted the changes between one laboratory's films no better than assuming none. In–Zn and In–Ga–Zn oxides read 0.45 to 0.75, and no oxide of Hf or Zr could be checked. Other temperatures are nearly unchecked, and the cold values can be much lower still, as Si₃N₄'s was at 100 K.", "at_300_k_w_per_m_k": 0.892, "along_x_y_and_z_at_300_k_w_per_m_k": [0.861, 0.852, 0.965], "by_temperature_w_per_m_k": {"100 K": 0.427, "150 K": 0.605, "200 K": 0.732, "250 K": 0.824, "300 K": 0.892, "400 K": 0.985, "500 K": 1.04, "600 K": 1.08}}, "dielectric_response": {"method": "Perturbation theory in r²SCAN+rVV10 by our DFT code, on a shifted 2×2×2 mesh, with the ions' part from the harmonic modes at Γ. One soft mode can dominate that part in a cell.", "known_error": "These weren't themselves checked against measurements. In 356 oxide cells both constants were a median 2% above those of a method in VASP, whose static constant erred by about 25% against measured oxides. That one was 1.6 to 1.8 times too high for five of nine films with much La or Zr, and only 0.4 to 0.6 of the four highest measured constants, those of Nb₂O₅, SrTa₂O₆, LaLuO₃ and a bismuth borate.", "electronic_dielectric_constant": 2.37, "static_dielectric_constant": 5.6, "mean_born_charges_e": {"Al": 2.68, "O": -1.67, "Si": 3.14, "Sr": 2.46}}, "run_times": ["r²SCAN+rVV10 relaxation, perturbation theory with a field and Allen–Feldman sums in our DFT code (99 atoms): 366 s on 16 vCPUs (AMD EPYC)."]}